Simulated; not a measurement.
{"material": "amorphous Sn₆₈Zn₃₂ oxide", "nominal_atomic_percent": {"O": 62.69, "Sn": 25.37, "Zn": 11.94}, "how_its_cells_were_made": "The learned potential PET-MAD-S 1.6 cooled 6 melts of about 100 atoms (starting temperature 3300 to 3600 K) at 76 to 220 K/ps, with its pressure corrected to DFT's, to 45% of their starting temperature, and then to 300 K in a few ps. VASP, in r²SCAN+rVV10 without spin, then relaxed each glass's atoms and volume at 0 K. Springs kept the hot anions from pairing. So fast a quench leaves more disorder than a real glass has, and the composition may really crystallise or unmix.", "cell": "Number 2 of 6. One cell's values scatter about the glass's.", "atoms_in_the_cell": {"O": 64, "Sn": 26, "Zn": 12}, "structure": {"method": "A learned potential's quench, last relaxed in r²SCAN+rVV10 by our DFT code.", "cubic_cell_side_angstrom": 10.893, "positions_angstrom": {"O": [[2.38, 2.93, 6.96], [3.18, 6.08, 10.57], [5.37, 9.16, 5.34], [7.37, 5.02, 8.38], [8.65, 3.09, 4.81], [10.26, 4.68, 9.11], [3.63, 1.98, 1.15], [7.02, 10.77, 2.06], [5.42, 7.16, 8.39], [8.67, 2.7, 9.88], [1.97, 4.16, 1.57], [1.3, 0.59, 1.91], [7.71, 8.55, 3.57], [9.12, 6.07, 5.34], [4.47, 6.4, 3.87], [4.5, 1.19, 6.27], [9.48, 1.25, 2.57], [2.08, 0.29, 9.82], [4.18, 4.96, 7.64], [8.18, 0.1, 8.21], [10.62, 7.43, 7.44], [10.15, 10.02, 4.0], [3.12, 7.18, 6.58], [0.3, 4.55, 6.43], [1.63, 5.81, 8.3], [4.83, 0.42, 3.38], [8.79, 4.08, 1.65], [1.82, 3.23, 9.94], [9.92, 0.69, 0.14], [6.55, 5.0, 10.73], [8.3, 8.98, 6.01], [7.2, 5.06, 3.58], [6.37, 2.49, 7.68], [0.32, 8.58, 1.63], [2.82, 9.67, 4.33], [0.37, 1.36, 5.11], [5.0, 3.77, 5.46], [7.48, 6.86, 1.55], [2.41, 5.18, 5.0], [5.41, 8.61, 2.69], [2.37, 6.78, 2.5], [6.67, 2.46, 0.49], [0.19, 3.8, 3.59], [7.91, 7.63, 8.06], [5.6, 9.98, 7.76], [3.33, 8.67, 9.1], [10.75, 2.08, 7.87], [4.85, 10.74, 0.27], [4.58, 4.61, 1.67], [7.47, 0.64, 5.11], [6.16, 2.72, 2.94], [0.54, 7.88, 4.99], [4.67, 3.19, 9.51], [6.31, 8.39, 10.46], [9.84, 6.61, 3.07], [6.3, 6.59, 5.83], [8.88, 9.19, 1.04], [2.97, 9.02, 1.27], [2.71, 2.87, 3.83], [0.22, 6.13, 0.44], [10.58, 10.12, 8.56], [0.97, 8.14, 9.87], [2.02, 10.07, 6.78], [8.96, 6.79, 10.25]], "Sn": [[7.01, 6.67, 9.62], [10.74, 6.59, 9.23], [5.52, 1.26, 1.64], [1.25, 3.19, 5.24], [4.38, 2.92, 7.38], [6.44, 10.18, 4.0], [1.61, 9.69, 8.65], [9.36, 1.17, 4.54], [1.14, 6.46, 6.27], [6.79, 3.37, 9.43], [9.69, 0.99, 9.08], [3.07, 4.93, 3.05], [1.82, 7.42, 0.68], [0.92, 3.67, 8.28], [9.3, 4.74, 3.72], [6.65, 4.36, 1.75], [3.52, 8.32, 3.17], [4.42, 5.74, 5.81], [2.86, 0.12, 0.69], [3.48, 6.69, 8.64], [6.93, 8.83, 1.37], [10.39, 10.45, 1.79], [9.44, 8.04, 4.62], [9.56, 7.28, 1.24], [3.36, 3.88, 0.08], [6.43, 8.35, 6.89]], "Zn": [[6.68, 0.64, 7.14], [6.74, 3.32, 4.74], [9.65, 4.3, 10.84], [1.3, 2.49, 2.31], [1.05, 9.93, 5.07], [8.1, 5.79, 6.86], [9.16, 9.18, 7.75], [4.23, 1.88, 4.47], [8.58, 1.93, 0.97], [3.84, 10.19, 6.18], [6.52, 6.91, 3.74], [5.03, 9.58, 9.57]]}}, "density": {"method": "The volume that VASP's r²SCAN+rVV10 gave after the learned potential's quench.", "known_error": "It was 4% from the measured density (root mean square) in 45 oxide glasses and dense films.", "g_per_cm3": 6.29}, "thermal_conductivity": {"method": "Calculated by the harmonic theory of Allen and Feldman, in r²SCAN+rVV10 without spin, by our plane-wave PAW DFT code. That relaxed the cell's atoms again at its volume, to 0.003 eV/Å, and found its force constants by perturbation theory, at 500 eV and Γ. They were interpolated to 4×4×4 wavevectors, with the long-ranged forces of the Born charges. A mode's diffusivity sums its couplings to the others by the heat flux, and we gave that sum's delta function a Gaussian's standard deviation of 1 meV, which is four spacings of the lower half of the modes. The modes have Bose–Einstein statistics, and the structure is frozen at every temperature. Anharmonicity, the long free paths of sound waves, any electrons' heat and a film's interfaces are left out.", "known_error": "It usually reads low, and it failed its check on films. For about 55 bulk oxide glasses at room temperature, it gave a median 0.8 of the measured value, and 0.65 to 1.1 for eight in ten. About a quarter of those were measured as diffusivities, which we multiplied by our own heat capacities. For 19 oxide and nitride films the median was 0.8 too, but that range was 0.5 to 1.6, and it predicted the changes between one laboratory's films no better than assuming none. In–Zn and In–Ga–Zn oxides read 0.45 to 0.75, and no oxide of Hf or Zr could be checked. Other temperatures are nearly unchecked, and the cold values can be much lower still, as Si₃N₄'s was at 100 K.", "at_300_k_w_per_m_k": 0.785, "along_x_y_and_z_at_300_k_w_per_m_k": [0.785, 0.751, 0.82], "by_temperature_w_per_m_k": {"100 K": 0.43, "150 K": 0.571, "200 K": 0.669, "250 K": 0.738, "300 K": 0.785, "400 K": 0.844, "500 K": 0.876, "600 K": 0.895}}, "dielectric_response": {"method": "Perturbation theory in r²SCAN+rVV10 by our DFT code, on a shifted 2×2×2 mesh, with the ions' part from the harmonic modes at Γ. One soft mode can dominate that part in a cell.", "known_error": "These weren't themselves checked against measurements. In 356 oxide cells both constants were a median 2% above those of a method in VASP, whose static constant erred by about 25% against measured oxides. That one was 1.6 to 1.8 times too high for five of nine films with much La or Zr, and only 0.4 to 0.6 of the four highest measured constants, those of Nb₂O₅, SrTa₂O₆, LaLuO₃ and a bismuth borate.", "electronic_dielectric_constant": 4.25, "static_dielectric_constant": 14.1, "mean_born_charges_e": {"O": -2.05, "Sn": 4.02, "Zn": 2.24}}, "notes_on_the_results": {"remarks": ["1 of the 6 melts showed Bragg peaks at first, and ended amorphous only when cooled again, faster."]}, "run_times": ["r²SCAN+rVV10 relaxation, perturbation theory with a field and Allen–Feldman sums in our DFT code (102 atoms): 678 s on 16 vCPUs (AMD EPYC)."]}